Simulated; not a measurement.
{"subject": "Segregation of Zn in place of Al to the Σ3 (111)[1-10] symmetric tilt boundary of IrAl (CsCl type)", "series": ["Guests in place of Al at the Σ3 (111)[1-10] symmetric tilt boundary of IrAl (CsCl type), in which the guest changes", "Zn in place of Al at the grain boundaries of IrAl (CsCl type), in which the boundary changes"], "method": "Plane-wave PAW r²SCAN, at a cutoff of 570 eV, with no spin–orbit coupling, zero-point energy or entropy. The periodic cell has 128 sites and one guest for every 0.62 nm² of the boundary, 8.5 Å from its images. Its size is fixed, and its second boundary, whose atoms are held, is 14.5 Å away. The learned potential PET-MAD proposed forms at the boundary from 20 starts. r²SCAN relaxed 2 of those forms, mostly the likeliest to be lowest. The perfect crystal, in a cell of 128 sites, was searched likewise. Throughout, the perfect crystal included, the guest replaces one Al atom. It may prefer another sort of site, which isn't compared here. A guest beside a vacancy wasn't tried, and a large one may lie lower there. Relaxations ran to 0.015 eV/Å, looser than the program's default, on 6 k-points with a Gaussian smearing of 0.25 eV. Each energy is a single point on 32 k-points, at a smearing of 0.15 eV, with a search for lower electronic states, extrapolated to no smearing. In those the program solves a few k-points and interpolates to the rest, which isn't its default, and the search's trials take a coarser mesh. The other cells' meshes are about as dense. The other methods are such single points on r²SCAN's lowest structures, scaled to their own volume of IrAl: PBEsol (330 eV, lengths × 0.9984) and RPBE (330 eV, lengths × 1.0128). Neighbours are an element's atoms up to 1.25 times as far as its nearest. A segregation energy is a form's energy less that of the guest's lowest form in the perfect crystal, so a negative one means that the boundary binds it. Whether the guest would dissolve or precipitate isn't tested.", "known_errors": "In our tests on 6 cases in conducting compounds, twice the area moved the lowest segregation energy by 0.03 eV on average (3% of the mean size, and at most 0.05 eV), and the change in the work of separation by 0.02 eV on average (2% of the mean size, and at most 0.03 eV). Harder searches on other potentials found a form over 0.05 eV lower, in the bulk or at the boundary, in 1 of 20 random cases, and on the faces in 1 of 20. The wider cells were of NiAl, RuAl and TiN, the searches were in those, ZrN and TaN, and neither had a silicide or an antisite. Perfect IrAl is barely stable against vacancies, and in r²SCAN slightly unstable. ", "lab_check": "Too few measurements could be compared to pass or fail our segregation energies in conducting compounds. Against the only one, a loosely measured free energy in NiAl, r²SCAN bound the guest too strongly, by 438% of the measured size.", "clean_boundary": {"method": "r²SCAN", "crystal": "CsCl type", "sigma": 3, "disorientation_deg": 60.0, "energy_J_m2": 1.556, "excess_volume_A": 0.63, "work_of_separation_J_m2": 3.53, "roomiest_hole_radius_A": 2.11, "roomiest_hole_radius_in_the_bulk_A": 1.67, "repeat_in_coincidence_cells": 1, "found_by": "A search of 949 trials on interatomic potentials, ranked by the learned PET-MAD, varied the grains' slide, the boundary's number of atoms and its repeat, at the crystal's composition. r²SCAN relaxed the lowest candidates, and this is the lowest of those that ended soundly, or the simplest that ties with it."}, "in_the_perfect_crystal": [{"form": "in place of Al", "r²SCAN": {"site_without_the_guest": {"neighbours": "8 Ir at a mean 2.59 Å and 6 Al at a mean 2.99 Å", "Voronoi_volume_A3": 13.4}, "guest_to_neighbours_A": {"Ir": [2.62, 2.62, 2.62, 2.62, 2.62, 2.62, 2.62, 2.62], "Al": [2.98, 2.98, 2.98, 2.98, 2.98, 2.98]}, "guest_Voronoi_volume_A3": 13.7, "largest_move_of_the_host_A": 0.03, "guest_Bader_charge_e": 0.64}}], "at_the_boundary": [{"form": "in place of Al, on the plane (the roomiest site)", "such_places_per_nm2": 6.44, "r²SCAN": {"site_without_the_guest": {"neighbours": "8 Ir at a mean 2.81 Å and 6 Al at a mean 3.13 Å", "Voronoi_volume_A3": 17.4}, "guest_to_neighbours_A": {"Ir": [2.78, 2.78, 2.79, 2.79, 2.79, 2.79, 2.96, 2.96], "Al": [3.11, 3.12, 3.12, 3.12, 3.12, 3.12]}, "guest_Voronoi_volume_A3": 17.5, "largest_move_of_the_host_A": 0.04, "guest_Bader_charge_e": 0.63, "segregation_energy_eV": 0.25}}, {"form": "in place of Al, 2.0 Å from the plane (the tightest site)", "such_places_per_nm2": 12.88, "r²SCAN": {"site_without_the_guest": {"neighbours": "7 Ir at a mean 2.61 Å and 6 Al at a mean 3.09 Å", "Voronoi_volume_A3": 15.2}, "guest_to_neighbours_A": {"Ir": [2.56, 2.56, 2.56, 2.68, 2.68, 2.68, 2.78], "Al": [3.08, 3.08, 3.08, 3.08, 3.08, 3.09, 3.84]}, "guest_Voronoi_volume_A3": 15.6, "largest_move_of_the_host_A": 0.05, "guest_Bader_charge_e": 0.56, "segregation_energy_eV": 0.46}}], "lowest_form": {"segregation_energy_eV": {"r²SCAN": 0.25, "PBEsol": 0.29, "RPBE": 0.14}, "agreement": "The methods agree on the sign. In r²SCAN, PBEsol and RPBE the guest prefers the bulk. They span 0.15 eV, or 52% of the largest."}, "cohesion": {"method": "The cell is parted at the weakest cut that was found for the clean boundary (others may be as weak) by 13 Å of vacuum, with a dipole correction, and relaxed. The change in the work of separation is the guest's energy on the faces less that in its lowest form at the boundary (Rice and Wang's measure), so a positive one strengthens it and a negative one embrittles it. This is ideal brittle parting, with no plasticity, and it matters only as far as the guest gathers there. r²SCAN relaxed 3 of the potential's forms on the faces.", "lab_check": "Too few measurements could be compared to pass or fail our changes to cohesion in conducting compounds. r²SCAN had the right sign for 0 of 2 guests that mechanical tests find to strengthen NiAl's boundaries, or for 2 of 2 with the guest left where the cut finds it. No other compound was checked.", "doubts": ["Some of these results are doubtful; see the notes after them."], "with_the_guest_in_its_lowest_form_on_or_just_under_either_face": {"form": "in place of Al, in the outermost plane of a face that ends in Al", "r²SCAN": {"site_without_the_guest": {"neighbours": "4 Ir at a mean 2.59 Å and 3 Al at a mean 2.85 Å"}, "guest_to_neighbours_A": {"Ir": [2.65, 2.65, 2.65, 2.68], "Al": [2.87, 2.87, 2.88]}, "largest_move_of_the_host_A": 0.03, "guest_Bader_charge_e": 0.43, "change_in_work_function_eV": 0.01, "segregation_energy_eV": 0.32}, "change_in_work_of_separation_eV_per_guest": {"r²SCAN": 0.07, "PBEsol": -0.01, "RPBE": -0.08}, "at_this_coverage": {"r²SCAN": {"J_m2": 0.02, "percent_of_the_clean_work": 0.5}}, "agreement": "The methods disagree on the sign. In RPBE it lowers the work of separation of the boundary. In r²SCAN it raises the work of separation of the boundary. In PBEsol the value is within 0.05 eV of zero. They span 0.15 eV, or 188% of the largest."}, "with_the_guest_left_where_that_cut_finds_it": "the same form", "notes_on_the_results": {"doubts": ["So its faces are metastable, and the value of a guest that disturbs them is unsure by up to about 0.3 eV."]}}, "structure": {"about": "The lowest form at the boundary, relaxed in r²SCAN, in Å, from the guest outwards. The boundary is normal to z.", "cell": [[8.467, 0.0, 0.0], [4.234, 7.333, 0.0], [0.0, 0.0, 28.918]], "atoms": "Zn 0.00 0.00 0.00; Ir 2.14 1.23 -1.28; Ir 2.14 1.23 1.28; Ir -2.14 1.23 1.28; Ir 0.00 -2.47 -1.28; Ir 0.00 -2.47 1.28; Ir -2.15 1.23 -1.28; Ir -0.01 0.00 -2.96; Ir 0.00 0.00 2.96; Al 2.10 -1.22 -1.95; Al 0.00 2.43 1.95; Al -0.01 2.43 -1.95; Al 2.10 -1.22 1.95; Al -2.11 -1.22 1.95; Al -2.11 -1.22 -1.95; Al -4.23 -0.02 0.00; Al -2.13 -3.65 0.00; Al 2.11 1.22 -3.78; Al 2.11 1.22 3.78; Al -2.12 1.22 3.78; Al -0.01 -2.45 -3.78; Al -2.12 1.22 -3.78; Al -0.01 -2.45 3.78; Ir -4.24 -2.45 1.30; Ir -4.24 -2.45 -1.30; Ir 4.23 -0.01 -2.97; Ir 2.11 3.66 -2.97; Ir 2.11 3.66 2.97; Ir 4.23 -0.01 2.97; Ir 2.11 -1.22 -4.66; Ir -0.01 2.44 4.66; Ir -0.01 2.44 -4.66; Ir 2.11 -1.23 4.66; Al 4.23 2.44 -1.96; Al 4.23 2.44 1.96; Ir -2.12 -1.23 4.66; Ir -2.12 -1.22 -4.66; Al -0.01 0.00 -5.48; Al -0.01 0.00 5.48; Al -4.24 -2.45 3.79; Al -4.24 -2.45 -3.79; Ir 4.23 2.44 -4.66; Ir 4.23 2.44 4.66; Ir 2.11 1.22 -6.38; Ir 2.11 1.22 6.38; Ir -0.01 -2.45 -6.38; Ir -2.12 1.22 6.38; Ir -2.12 1.22 -6.38; Ir -0.01 -2.45 6.38; Al 4.23 0.00 -5.49; Al 2.11 3.66 -5.49; Al 2.11 3.66 5.49; Al 4.23 0.00 5.49; Al -6.33 -3.65 0.00; Al 2.11 -1.23 -7.23; Al -0.01 2.44 -7.23; Al -0.01 2.44 7.23; Al 2.11 -1.23 7.23; Al -2.12 -1.23 -7.23; Al -2.12 -1.23 7.23; Ir 6.35 3.67 -2.97; Ir 6.35 3.66 2.97; Ir -4.24 -2.45 6.38; Ir -4.24 -2.45 -6.38; Ir -0.01 0.00 -8.08; Ir -0.01 0.00 8.08; Al 4.23 2.44 -7.23; Al 4.23 2.44 7.23; Ir 4.23 0.00 -8.08; Ir 2.11 3.66 -8.08; Ir 2.11 3.66 8.08; Ir 4.23 -0.01 8.08; Al 6.34 3.66 -5.49; Al 6.34 3.66 5.49; Al 2.11 1.22 -8.97; Al 2.11 1.22 8.97; Al -0.01 -2.45 -8.97; Al -2.13 1.22 -8.97; Al -2.12 1.22 8.97; Al -0.01 -2.45 8.97; Ir 2.11 -1.23 -9.80; Ir -0.01 2.44 -9.80; Ir -0.01 2.44 9.80; Ir 2.11 -1.23 9.80; Ir -2.13 -1.23 -9.80; Ir -2.13 -1.23 9.80; Al -4.24 -2.45 -8.97; Al -4.24 -2.45 8.97; Al -0.01 -0.01 -10.67; Al -0.01 -0.01 10.67; Ir 6.34 3.66 -8.08; Ir 6.34 3.66 8.08; Ir 4.22 2.44 -9.80; Ir 4.23 2.44 9.80; Al 4.22 -0.01 -10.67; Al 2.11 3.66 -10.67; Al 2.11 3.66 10.67; Al 4.22 -0.01 10.67; Ir 2.11 1.22 -11.49; Ir 2.11 1.22 11.49; Ir -0.01 -2.45 -11.49; Ir -2.13 1.22 -11.49; Ir -2.13 1.22 11.49; Ir -0.01 -2.45 11.49; Ir -4.24 -2.45 -11.49; Ir -4.24 -2.45 11.49; Al -0.01 2.44 12.50; Al 2.11 -1.23 12.50; Al -0.01 2.44 -12.50; Al 2.11 -1.23 -12.50; Al -2.13 -1.23 12.50; Al -2.13 -1.23 -12.50; Al 6.34 3.66 -10.67; Al 6.34 3.66 10.67; Ir -0.01 -0.01 -13.17; Ir -0.01 -0.01 13.17; Al 4.22 2.44 12.50; Al 4.22 2.44 -12.50; Ir 2.11 3.66 -13.17; Ir 4.22 -0.01 -13.17; Ir 2.11 3.66 13.17; Ir 4.22 -0.01 13.17; Al 2.11 1.22 -14.46; Al -2.13 1.22 -14.46; Al -0.01 -2.45 -14.46; Ir 6.34 3.66 -13.17; Ir 6.34 3.66 13.17; Al -4.24 -2.45 -14.46"}, "run_times": ["relaxations with the learned potential PET-MAD, which propose the guest's sites, 3 runs (128 atoms): 30 to 60 s each on 16 vCPUs (AMD EPYC, Intel Xeon).", "r²SCAN relaxation, 6 runs (128 atoms): 96 to 515 s each on 8 vCPUs (AMD EPYC, Intel Xeon).", "r²SCAN single point, with a search for lower electronic states, in the DFT code, 2 runs (128 atoms): 34 to 38 s each on one H200.", "r²SCAN single point, with a search for lower electronic states, in the DFT code, 3 runs (128 atoms): 331 to 1,358 s each on 16 vCPUs (Intel Xeon, Intel Xeon 6975P-C).", "PBEsol stresses of the perfect crystal, for its lattice, in the DFT code (2 atoms): 8 s on 16 vCPUs (AMD EPYC).", "PBEsol single point, with a search for lower electronic states, in the DFT code, 2 runs (128 atoms): 74 to 148 s each on 16 vCPUs (AMD EPYC, Intel Xeon 6975P-C).", "PBEsol single point, with a search for lower electronic states, in the DFT code, 2 runs (128 atoms): 16 to 23 s each on one H200.", "RPBE stresses of the perfect crystal, for its lattice, in the DFT code (2 atoms): 8 s on 16 vCPUs (AMD EPYC).", "RPBE single point, with a search for lower electronic states, in the DFT code, 2 runs (128 atoms): 61 to 545 s each on 16 vCPUs (Intel Xeon).", "RPBE single point, with a search for lower electronic states, in the DFT code, 2 runs (128 atoms): 22 to 29 s each on one H200.", "PBEsol single point, with a search for lower electronic states, in the DFT code, 2 runs (128 atoms): 19 to 24 s each on one H100.", "RPBE single point, with a search for lower electronic states, in the DFT code, 2 runs (128 atoms): 17 to 23 s each on one H100.", "r²SCAN relaxation, 2 runs (128 atoms): 13 s each on one H100.", "r²SCAN relaxation, 4 runs (128 atoms): 168 to 420 s each on 16 vCPUs (AMD EPYC, AMD EPYC 9755).", "r²SCAN single point, with a search for lower electronic states, in the DFT code, 2 runs (128 atoms): 57 to 70 s each on one H100."]}